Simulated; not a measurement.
{"formula": "SrBrF", "space_group": "P4/nmm", "property": "Seebeck coefficient against doping and temperature", "of": {"carriers": "electrons"}, "method": {"name": "Boltzmann equation at a constant relaxation time, on r²SCAN's bands with spin–orbit coupling", "program": "The DFT code and BoltzTraP2 26.3.1", "known_error": "In our only tests with gaps over 1 eV in r²SCAN, on three oxides and TiCoSb, whose gaps reach 2.2 eV, it fell short of all 14 measured coefficients, typically by a third."}, "notes": ["BoltzTraP2 interpolated the bands from 78 k-points that symmetry leaves distinct, and misses further points near the edges by about 2 meV.", "Each mass is that of one parabolic band with as many electrons and the same conductivity or Seebeck coefficient.", "The values without an axis are for grains of all orientations side by side.", "While one sign of carrier conducts, the coefficient depends on how the relaxation time changes with energy, and not on its length. The second set of values has scattering in proportion to the density of states, which in doped crystals missed measurements by more, nearly always falling short, and sometimes had the wrong sign.", "Doping only moves the Fermi level in the static crystal's bands, which is crude at 10²¹ per cm³. Phonon drag and polarons are left out, and whether the crystal can be so doped or so heated isn't calculated.", "The remaining notes are on the crystal's structure and ground state.", "The gap of a halide in r²SCAN is typically 25 to 35% too narrow, by our tests."], "caution": "Some of these results are doubtful; see the notes after them.", "structure": {"origin_choice": 2, "cell": {"a": 4.218, "c": 7.408}, "sites": [["Sr", "2c", 0.25, 0.25, 0.1836], ["Br", "2c", 0.25, 0.25, 0.65], ["F", "2a", 0.75, 0.25, 0]], "relaxed_in": "r²SCAN", "starting_structure": "a calculated one from the Materials Project"}, "values": {"net_doping_per_cm3": [1e+18, 1e+19, 1e+20, 1e+21], "seebeck_coefficient_microvolt_per_K": {"300 K": [-418, -226, -81, null], "600 K": [-517, -321, -150, null], "900 K": [-579, -383, -199, null]}, "seebeck_coefficient_with_scattering_by_density_of_states_microvolt_per_K": {"300 K": [-368, -182, -45, null], "600 K": [-458, -263, -96, null], "900 K": [-513, -317, -139, null]}, "seebeck_coefficient_by_axis_microvolt_per_K": {"a": {"300 K": [-418, -226, -80, null], "600 K": [-515, -320, -147, null], "900 K": [-577, -380, -197, null]}, "c": {"300 K": [-418, -227, -85, null], "600 K": [-523, -328, -158, null], "900 K": [-589, -392, -209, null]}}, "conductivity_over_relaxation_time_1e18_per_ohm_m_s": {"300 K": [0.054, 0.54, 5.3, null], "600 K": [0.053, 0.53, 5.3, null], "900 K": [0.053, 0.53, 5.3, null]}, "conductivity_over_relaxation_time_by_axis_1e18_per_ohm_m_s": {"a": {"300 K": [0.066, 0.65, 6.4, null], "600 K": [0.065, 0.65, 6.4, null], "900 K": [0.064, 0.64, 6.3, null]}, "c": {"300 K": [0.03, 0.3, 3.0, null], "600 K": [0.03, 0.31, 3.1, null], "900 K": [0.031, 0.32, 3.2, null]}}, "fermi_level_above_the_conduction_band_bottom_eV": {"300 K": [-0.06, 0.01, 0.13, null], "600 K": [-0.18, -0.05, 0.12, null], "900 K": [-0.31, -0.13, 0.08, null]}, "conductivity_mass_in_electron_masses": {"300 K": [0.52, 0.53, 0.53, null], "600 K": [0.53, 0.53, 0.53, null], "900 K": [0.53, 0.53, 0.53, null]}, "seebeck_mass_in_electron_masses": {"300 K": [0.56, 0.56, 0.61, null], "600 K": [0.6, 0.6, 0.65, null], "900 K": [0.65, 0.65, 0.68, null]}, "highest_power_factor_over_relaxation_time_1e10_W_per_m_K2_s": {"300 K": 3.9, "600 K": 14, "900 K": 26}, "doping_at_that_power_factor_per_cm3": {"300 K": 3e+20, "600 K": 3e+20, "900 K": 4e+20}, "seebeck_coefficient_at_that_power_factor_microvolt_per_K": {"300 K": -54, "600 K": -91, "900 K": -118}, "with_a_coefficient_of_at_least_100_microvolt_per_K": {"highest_power_factor_over_relaxation_time_1e10_W_per_m_K2_s": {"300 K": 3.4, "600 K": 13}, "doping_at_that_power_factor_per_cm3": {"300 K": 5e+19, "600 K": 3e+20}, "seebeck_coefficient_at_that_power_factor_microvolt_per_K": {"300 K": -118, "600 K": -100}}, "gap_of_these_bands_eV": 5.69}, "ground_state": {"method": "r²SCAN", "program": "dft", "energy_above_hull_meV_per_atom": 0, "magnetic_order": "none"}, "notes_on_the_results": {"notes": ["The bands have a gap of 5.69 eV, against a gap of 5.85 eV without spin–orbit coupling.", "Within 0.3 eV of their bottom, the conduction bands have minima at Γ (one valley) and at Γ (one valley, 0.16 eV higher).", "A null Seebeck coefficient at one doping is where the Fermi level would lie over 0.5 eV beyond the gap, which wasn't calculated.", "The highest power factor is sought among the dopings of 10¹⁷ to 10²¹ per cm³ that give the coefficient the carriers' own sign, and leave the Fermi level within 0.5 eV of the gap. At 300 and 600 K its coefficient is under 100 μV/K in size, so the carriers' own conduction of heat would leave a poor thermoelectric."]}, "run_times": {"this_property": ["r²SCAN+SOC single point with band energies, 2 runs (6 atoms, 64 k-points): 8 s (bands at 19 k-points) and 16 s (bands at 40 k-points) on 4 vCPUs (AMD EPYC).", "r²SCAN+SOC single point with band energies (6 atoms, 64 k-points, bands at 43 k-points): 7 s on 16 vCPUs (AMD EPYC).", "BoltzTraP2, band interpolation and Boltzmann transport (6 atoms, 8 bands, 78 irreducible k-points): 5 s on 4 vCPUs (AMD EPYC).", "BoltzTraP2, band interpolation and search for valleys (6 atoms, 8 bands, 78 irreducible k-points): 3 s on 4 vCPUs (AMD EPYC).", "Together these used 4.0 vCPU-minutes."]}}